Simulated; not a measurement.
{"material": "amorphous SiO₂/largely crystalline HfO₂ with an oxide layer of 75% Ti and 25% Lu", "family": "dipole layers between amorphous silica and largely crystalline hafnia", "design": {"dopant": "Ti", "codopant": "Lu", "share": 25}, "added_cations_1e14_per_cm2": {"Lu": 1.81, "Ti": 5.44}, "method": "Learned potentials made this structure. NEP89 quenched the two films, and PET-MAD relaxed them, and then, with every mass set to 25 u, melted the middle of the stack at 5000 K, held it at 3200 K for 4.5 ps, cooled it to 1400 K in 9 ps and then to 100 K, and relaxed it. r²SCAN at 500 eV (PAW, Γ point, dipole correction) then relaxed it for up to 12 steps, towards 0.12 eV/Å. Atoms tagged 0 stayed where the potentials put them, and those tagged 2 moved as one body. The undoped stacks' and crystalline oxides' values were calculated beforehand in the DFT code, with the same PAW files. A threshold shift is the vacuum step of a blank, which is the same stack with a layer of HfO₂, less this stack's.", "check_against_measurements": "This method missed its check: for six elements, differences between mean shifts were 0.32 V off, where 0.25 was allowed and predicting no change gives 0.44. That supports a large change's direction, and not its size. The other quantities are unchecked. No measured shift was compared for Lu. Measured with Ti alone, in other stacks: about +0.25 V for 1 nm of its oxide (Maeng et al., Applied Physics Letters 96, 082905, 2010).", "limits": "There is no silicon channel, gate metal or fixed charge, and the layer was put at the interface by hand. The potentials have no explicit long-range electrostatics. PET-MAD's energies favour large dipoles more than r²SCAN's do, so it probably exaggerates differences between layers. The slab's free faces can set its gap. The melt's height is fixed by an assumed volume for each oxide, which the added thickness mostly repeats.", "note": "This is one small glass. Its step scatters from glass to glass by 0.6 to 1.2 V, depending on the layer, so only the mean of many is a prediction. A state's shares are as the DFT code divides it among the atoms, and another division would give other shares.", "zero_of_the_shifts": "The blank only adds HfO₂ to HfO₂, which should shift nothing, yet its vacuum step lies 0.26 ± 0.05 V from that of the stack with no layer, for an unknown cause. So the zero of these shifts is unsure by about that much, and those from the blank were mostly more negative than the measured ones. This layer's mean shift is negative from the blank and positive from the stack with no layer, so the calculation doesn't show which way it moves a threshold.", "threshold_shift_of_all_cells_V": {"mean": -0.099, "standard_error": 0.064, "cells": 126, "mean_from_the_stack_with_no_layer": 0.167}, "r2SCAN": {"vacuum_step_hafnia_less_silica_eV": -1.546, "slab_gap_eV": 3.055, "highest_filled_state_shares": {"O": 0.92, "Si": 0.0, "Hf": 0.03, "Ti": 0.02, "Lu": 0.03}, "lowest_empty_state_shares": {"O": 0.21, "Si": 0.0, "Hf": 0.03, "Ti": 0.76, "Lu": 0.0}, "threshold_shift_V": -0.081, "largest_force_left_eV_per_angstrom": 0.094, "dopants": {"Lu": {"effective_coordination_number": 4.99, "oxygen_bond_angstrom": 2.212, "share_of_its_oxygens_on_Si": 0.25, "share_of_its_oxygens_on_Hf": 0.75}, "Ti": {"effective_coordination_number": 4.54, "oxygen_bond_angstrom": 1.886, "share_of_its_oxygens_on_Si": 0.25, "share_of_its_oxygens_on_Hf": 0.62}}, "Si_O_Si_bridges": 44, "oxygens_on_one_Si": 8, "O_O_bonds": 0}, "structure_from_the_learned_potentials": {"cell_angstrom": [10.5, 10.5, 29.0], "elements": "O O O Si O Si Si Si O O O O O O Si O Si Si O O O O O O Si O Si O O Si Si Si O Si O O O Si Si O O O O O O O O Si O O O Si O Si O O O O O O Si O Si O Si O Si O Si O Si O O O O O O O Hf O O O O O O Hf Hf Hf O Hf O Hf O O Hf O O O O O O O O O O Hf O O Hf O O O O Hf O Hf Hf O O O O Hf O Hf O O Hf O O O Hf Hf O O Hf Hf Hf Hf O Hf Hf O O Hf O O O O O Ti Ti Ti Lu O O O O Ti Lu O Ti O Ti O O O O", "tags": "10100011111111100111100011000101010111110011101110101110000000100111000011211211212212221111122212121121122211221111222221211221111121222221222111111111111111111111111", "positions_angstrom": [[6.629, 7.628, 11.237], [4.009, 0.845, 5.799], [1.752, 1.649, 11.94], [4.506, 9.771, 5.914], [3.148, 3.468, 6.266], [2.521, 4.906, 6.862], [3.187, 5.162, 9.876], [9.306, 2.934, 9.227], [7.634, 9.992, 12.106], [9.89, 5.581, 11.612], [4.638, 3.908, 16.249], [0.545, 8.253, 15.309], [1.851, 5.741, 10.612], [6.581, 5.457, 15.226], [3.178, 0.867, 11.982], [4.399, 2.02, 8.159], [7.486, 9.611, 6.105], [4.359, 2.428, 9.774], [9.926, 9.402, 13.277], [9.399, 4.591, 14.286], [9.761, 0.863, 11.622], [7.993, 0.663, 5.964], [10.472, 0.589, 6.348], [8.596, 8.468, 5.691], [7.29, 9.083, 10.82], [6.856, 5.301, 10.049], [9.773, 7.464, 6.247], [3.448, 8.718, 5.202], [9.188, 4.302, 8.376], [7.857, 1.184, 15.462], [3.411, 1.947, 6.861], [9.25, 4.5, 12.665], [0.634, 7.739, 5.357], [0.302, 2.077, 11.471], [2.069, 1.305, 7.52], [4.414, 5.989, 10.558], [0.92, 7.265, 12.809], [8.973, 0.091, 12.805], [0.656, 6.6, 11.329], [8.211, 2.956, 10.361], [2.666, 6.396, 6.154], [0.243, 10.16, 8.744], [8.639, 8.889, 9.906], [3.254, 3.568, 10.14], [3.973, 1.535, 13.231], [9.349, 5.873, 6.174], [6.124, 9.757, 9.879], [10.333, 7.957, 13.882], [0.396, 7.822, 10.292], [8.902, 1.745, 8.242], [3.919, 1.102, 10.562], [9.834, 4.478, 6.888], [5.714, 3.002, 10.495], [7.012, 3.9, 10.843], [0.229, 2.685, 9.968], [1.863, 9.152, 7.043], [10.144, 7.732, 7.824], [6.03, 9.548, 5.332], [9.42, 3.087, 6.082], [0.948, 4.583, 7.036], [9.185, 1.55, 6.642], [3.348, 5.159, 8.22], [5.886, 6.584, 10.214], [7.209, 9.273, 7.668], [2.166, 7.961, 5.928], [0.902, 0.906, 15.324], [10.085, 8.683, 9.183], [7.656, 4.268, 12.323], [1.078, 0.036, 7.404], [4.611, 9.432, 7.511], [5.838, 8.989, 8.466], [5.655, 7.423, 8.854], [8.924, 1.188, 16.721], [5.751, 4.259, 20.258], [1.63, 4.296, 23.745], [2.424, 3.241, 15.032], [3.027, 7.899, 19.369], [4.068, 0.787, 23.795], [1.878, 9.598, 19.517], [8.855, 6.336, 19.165], [1.665, 2.55, 21.788], [0.402, 0.63, 20.089], [1.628, 0.796, 23.742], [6.881, 7.791, 23.746], [2.835, 10.073, 17.677], [5.506, 4.29, 22.272], [0.258, 4.293, 22.27], [8.174, 6.039, 23.37], [0.753, 4.331, 20.031], [6.852, 2.58, 19.732], [8.995, 7.059, 13.988], [1.816, 6.266, 19.684], [8.399, 4.477, 16.791], [4.071, 4.289, 23.796], [5.506, 0.788, 22.273], [9.319, 0.792, 23.798], [3.171, 9.25, 15.004], [1.667, 9.541, 21.788], [4.591, 4.25, 13.808], [9.322, 4.291, 23.795], [6.036, 7.708, 19.891], [0.502, 7.932, 20.078], [9.638, 2.544, 21.98], [0.646, 4.055, 16.681], [8.122, 0.969, 19.525], [8.172, 9.539, 23.371], [9.642, 9.544, 21.982], [4.389, 2.539, 21.982], [1.565, 9.816, 16.06], [2.944, 0.822, 19.844], [6.916, 6.042, 21.786], [9.64, 6.042, 21.976], [2.819, 2.678, 18.129], [1.526, 2.357, 19.662], [5.508, 9.874, 17.952], [2.649, 4.368, 16.878], [8.171, 2.541, 23.372], [4.391, 9.538, 21.98], [6.917, 9.536, 21.789], [6.881, 4.293, 23.742], [1.63, 7.79, 23.739], [4.256, 1.098, 18.146], [1.667, 6.038, 21.783], [9.757, 7.797, 18.128], [6.964, 2.547, 15.488], [4.391, 6.039, 21.979], [0.255, 0.795, 22.272], [8.438, 9.241, 18.616], [5.611, 0.844, 20.111], [8.236, 3.972, 19.476], [6.73, 9.65, 19.522], [9.825, 4.51, 18.24], [9.322, 7.789, 23.792], [5.913, 2.533, 17.989], [0.258, 7.79, 22.267], [5.509, 7.788, 22.272], [2.922, 6.038, 23.368], [2.921, 2.541, 23.371], [4.071, 7.788, 23.796], [7.011, 5.793, 19.661], [2.922, 9.538, 23.37], [6.914, 2.54, 21.789], [6.878, 0.79, 23.742], [5.228, 9.686, 15.699], [3.329, 6.088, 16.062], [4.38, 1.139, 16.076], [4.165, 6.893, 13.439], [5.292, 7.75, 16.074], [5.319, 9.407, 13.673], [4.698, 5.839, 14.776], [3.785, 8.695, 13.361], [4.115, 2.693, 14.648], [0.301, 2.84, 14.945], [0.65, 6.212, 18.054], [0.376, 9.643, 17.912], [3.211, 5.344, 18.624], [10.311, 3.199, 12.573], [9.523, 0.685, 18.403], [4.502, 7.038, 17.868], [10.34, 2.406, 18.498], [6.447, 3.945, 16.662], [2.946, 9.776, 12.119], [8.356, 5.913, 15.336], [8.787, 7.12, 16.584], [6.095, 5.545, 17.931], [8.726, 1.175, 14.033], [7.075, 10.314, 15.54]]}, "structure_after_r2SCAN": {"cell_angstrom": [10.5, 10.5, 29.0], "elements": "O O O Si O Si Si Si O O O O O O Si O Si Si O O O O O O Si O Si O O Si Si Si O Si O O O Si Si O O O O O O O O Si O O O Si O Si O O O O O O Si O Si O Si O Si O Si O Si O O O O O O O Hf O O O O O O Hf Hf Hf O Hf O Hf O O Hf O O O O O O O O O O Hf O O Hf O O O O Hf O Hf Hf O O O O Hf O Hf O O Hf O O O Hf Hf O O Hf Hf Hf Hf O Hf Hf O O Hf O O O O O Ti Ti Ti Lu O O O O Ti Lu O Ti O Ti O O O O", "tags": "10100011111111100111100011000101010111110011101110101110000000100111000011211211212212221111122212121121122211221111222221211221111121222221222111111111111111111111111", "positions_angstrom": [[6.649, 7.544, 11.206], [4.009, 0.845, 5.799], [1.703, 1.515, 11.868], [4.506, 9.771, 5.914], [3.148, 3.468, 6.266], [2.521, 4.906, 6.862], [3.186, 5.128, 9.868], [9.3, 2.933, 9.214], [7.599, 9.9, 12.107], [9.872, 5.477, 11.5], [4.467, 3.677, 16.015], [0.301, 8.004, 15.307], [1.843, 5.709, 10.58], [6.375, 5.249, 14.979], [3.095, 0.667, 11.832], [4.399, 2.02, 8.159], [7.486, 9.611, 6.105], [4.332, 2.382, 9.768], [9.903, 9.286, 13.24], [9.363, 4.51, 14.185], [9.737, 0.74, 11.536], [7.993, 0.663, 5.964], [10.472, 0.589, 6.348], [8.596, 8.468, 5.691], [7.274, 9.014, 10.805], [6.806, 5.222, 9.973], [9.773, 7.464, 6.247], [3.448, 8.718, 5.202], [9.188, 4.302, 8.376], [7.706, 0.996, 15.283], [3.411, 1.947, 6.861], [9.221, 4.424, 12.568], [0.634, 7.739, 5.357], [0.266, 1.967, 11.391], [2.069, 1.305, 7.52], [4.408, 5.965, 10.532], [0.842, 7.146, 12.784], [8.966, -0.02, 12.736], [0.619, 6.53, 11.272], [8.203, 2.931, 10.344], [2.666, 6.396, 6.154], [0.243, 10.16, 8.744], [8.631, 8.862, 9.895], [3.247, 3.537, 10.139], [3.916, 1.217, 13.11], [9.349, 5.873, 6.174], [6.114, 9.728, 9.891], [10.189, 7.794, 13.809], [0.384, 7.789, 10.279], [8.902, 1.745, 8.242], [3.855, 1.017, 10.454], [9.834, 4.478, 6.888], [5.695, 2.908, 10.504], [6.972, 3.844, 10.807], [0.227, 2.64, 9.92], [1.863, 9.152, 7.043], [10.144, 7.732, 7.824], [6.03, 9.548, 5.332], [9.42, 3.087, 6.082], [0.948, 4.583, 7.036], [9.185, 1.55, 6.642], [3.348, 5.159, 8.22], [5.883, 6.535, 10.176], [7.209, 9.273, 7.668], [2.166, 7.961, 5.928], [0.769, 0.707, 15.27], [10.082, 8.677, 9.182], [7.608, 4.242, 12.277], [1.078, 0.036, 7.404], [4.611, 9.432, 7.511], [5.838, 8.989, 8.466], [5.655, 7.423, 8.854], [8.682, 0.952, 16.595], [5.55, 4.035, 20.01], [1.409, 4.067, 23.498], [2.254, 3.01, 14.817], [2.83, 7.661, 19.198], [3.848, 0.558, 23.548], [1.682, 9.348, 19.312], [8.666, 6.122, 18.869], [1.444, 2.32, 21.542], [0.19, 0.4, 19.869], [1.408, 0.567, 23.495], [6.661, 7.561, 23.499], [2.729, 9.759, 17.485], [5.286, 4.061, 22.025], [0.037, 4.063, 22.023], [7.954, 5.81, 23.123], [0.552, 4.118, 19.781], [6.657, 2.366, 19.494], [8.829, 6.93, 13.786], [1.59, 6.044, 19.437], [8.21, 4.318, 16.555], [3.851, 4.06, 23.549], [5.285, 0.559, 22.026], [9.098, 0.563, 23.551], [2.977, 9.048, 14.742], [1.446, 9.311, 21.541], [4.414, 3.996, 13.561], [9.101, 4.062, 23.549], [5.846, 7.486, 19.623], [0.288, 7.697, 19.84], [9.417, 2.314, 21.733], [0.494, 3.804, 16.521], [7.919, 0.738, 19.363], [7.952, 9.31, 23.124], [9.422, 9.315, 21.735], [4.169, 2.31, 21.736], [1.438, 9.588, 15.901], [2.724, 0.586, 19.614], [6.696, 5.812, 21.54], [9.42, 5.812, 21.73], [2.663, 2.455, 17.922], [1.331, 2.136, 19.414], [5.41, 9.689, 17.687], [2.49, 4.138, 16.663], [7.951, 2.312, 23.126], [4.17, 9.309, 21.733], [6.697, 9.306, 21.542], [6.66, 4.064, 23.496], [1.41, 7.56, 23.492], [4.085, 0.85, 17.943], [1.446, 5.808, 21.537], [9.576, 7.589, 17.8], [6.812, 2.354, 15.269], [4.171, 5.809, 21.733], [0.034, 0.565, 22.026], [8.308, 9.034, 18.446], [5.394, 0.624, 19.86], [8.036, 3.757, 19.241], [6.564, 9.435, 19.279], [9.628, 4.293, 18.008], [9.102, 7.56, 23.545], [5.753, 2.32, 17.743], [0.037, 7.561, 22.021], [5.289, 7.559, 22.026], [2.701, 5.809, 23.121], [2.7, 2.311, 23.124], [3.85, 7.559, 23.549], [6.83, 5.574, 19.412], [2.702, 9.308, 23.123], [6.694, 2.31, 21.543], [6.657, 0.56, 23.496], [5.063, 9.491, 15.424], [3.153, 5.852, 15.816], [4.194, 0.904, 15.884], [3.946, 6.642, 13.206], [5.086, 7.58, 15.871], [5.138, 9.112, 13.412], [4.497, 5.592, 14.526], [3.578, 8.452, 13.109], [3.946, 2.466, 14.449], [0.137, 2.614, 14.79], [0.443, 6.013, 17.781], [0.223, 9.433, 17.717], [3.004, 5.143, 18.384], [10.242, 3.09, 12.476], [9.335, 0.43, 18.256], [4.328, 6.845, 17.665], [10.13, 2.177, 18.304], [6.269, 3.732, 16.442], [2.813, 9.58, 11.845], [8.134, 5.763, 15.117], [8.404, 7.003, 16.361], [5.897, 5.326, 17.692], [8.726, 1.082, 13.95], [6.913, 10.134, 15.194]]}, "run_times": ["melt and quench of 2 cells with the learned potential PET-MAD, 64 runs (167 atoms): 2,076 to 5,847 s each on 4 vCPUs (AMD EPYC, Intel Xeon).", "r²SCAN relaxation, 128 runs (167 atoms): 122 to 1,165 s each on 16 vCPUs (AMD EPYC, Intel Xeon).", "HSE06 single point, 4 runs (167 atoms): 754 to 1,381 s each on 16 vCPUs (Intel Xeon)."]}